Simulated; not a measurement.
{"formula": "N2S3O5", "space_group": "P2_1/c", "property": "orbital make-up of the electronic states", "method": {"name": "r²SCAN+rVV10, with Löwdin's projections of the states", "program": "our DFT code", "known_error": "In our tests on 61 crystals, our DFT code and VASP agreed within 0.05 eV on a centre and 1 point on a share nine times in ten, but another choice of orbitals often changes a share by 10 to 60% of itself, and typically moves a centre by 0.1 eV, or by 0.3 for an early metal's d and 0.7 for a metal's p."}, "notes": ["Our DFT code projects the states on free atoms' orbitals, made orthogonal by Löwdin's method, and our own script averages over energy, so counts and shares are approximate.", "A shell's centre is the mean energy of the middle 80% of its filled states, over all its element's atoms, and its marks are the means around their 10% and 90% points. Its count includes its share of the bonds, so a formally empty shell has one too.", "Energies are from the valence-band top, and states are counted down to −12 eV. A shell may have gaps between its marks, so its centre is a mean and needn't be a level. Weight in a distant band can pull a mark far out, and the centre too.", "The shares of the highest filled and the lowest empty state are means over any states that are degenerate with them. Those within 0.3 eV can differ, since a flatter band nearby can outweigh that state.", "The rest of the states lies in shells that aren't named, such as most elements' outer s, or in no orbital, as between the atoms.", "The remaining notes are on the crystal's structure and ground state.", "In a crystal of molecules, the gap in r²SCAN+rVV10 was typically 35 to 45% narrower than by G₀W₀ in our tests."], "caution": "Some of these results are doubtful; see the notes after them.", "structure": {"cell": {"a": 8.118, "b": 9.803, "c": 7.575, "beta": 112.65}, "sites": [["N", "4e", 0.214, 0.0897, 0.4055], ["N", "4e", 0.2764, 0.1191, 0.0896], ["S", "4e", 0.2113, 0.5768, 0.8975], ["S", "4e", 0.2475, 0.1851, 0.261], ["S", "4e", 0.293, 0.5453, 0.5619], ["O", "4e", 0.0571, 0.626, 0.9206], ["O", "4e", 0.1692, 0.6075, 0.6706], ["O", "4e", 0.1956, 0.5797, 0.3677], ["O", "4e", 0.384, 0.627, 1.0105], ["O", "4e", 0.4733, 0.5856, 0.662]], "relaxed_in": "r²SCAN+rVV10", "starting_structure": "a measured one from the Crystallography Open Database"}, "values": {"filled_shells": {"N 2p": {"electrons_per_atom": 3.7, "centre_eV": -2.75, "lower_mark_eV": -8.1, "upper_mark_eV": -0.3}, "S 3p": {"electrons_per_atom": 1.8, "centre_eV": -5.39, "lower_mark_eV": -10.0, "upper_mark_eV": -1.9}, "O 2p": {"electrons_per_atom": 4.7, "centre_eV": -2.93, "lower_mark_eV": -6.8, "upper_mark_eV": -0.8}}, "shares_within_0.3_eV_of_the_valence_band_top_percent": {"O 2p": 49, "N 2p": 48, "the rest": 3}, "shares_within_0.3_eV_of_the_conduction_band_bottom_percent": {"S 3p": 46, "N 2p": 41, "O 2p": 9, "the rest": 4}, "shares_of_the_highest_filled_state_percent": {"O 2p": 50, "N 2p": 47, "the rest": 3}, "shares_of_the_lowest_empty_state_percent": {"S 3p": 47, "N 2p": 41, "O 2p": 8, "the rest": 5}}, "ground_state": {"method": "r²SCAN+rVV10", "program": "our DFT code", "energy_above_hull_meV_per_atom": 207, "magnetic_order": "none"}, "notes_on_the_results": {"notes": ["What a shell has below the lowest energy that is counted, as in the 2s bands of N, O and F, is left out, so its count can be short. That limit may run through a band here, so the marks and centres of S 3p may depend on it.", "The remaining notes are on the crystal's structure and ground state.", "Its volume ends 6% smaller than in the measured structure from which it began. The calculation leaves out thermal and zero-point expansion."]}, "run_times": {"this_property": ["Our DFT code, r²SCAN+rVV10 single point with density of states (40 atoms, 48 k-points, 384-point k-mesh for the density of states): 3.1 min on 16 vCPUs (Intel Xeon)."]}}